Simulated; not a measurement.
{"formula": "W2MoSe2S4", "space_group": "P-6m2", "property": "piezoelectric response", "method": {"name": "r²SCAN+rVV10, from the Berry phases and stresses of strained cells, the Born charges and the vibrations at Γ, at 0 K, with the response to a field in r²SCAN", "program": "dft", "known_error": "In our tests of r²SCAN on three crystals like wurtzite, d₃₃ was 2 to 20% from the measured one, and a soft crystal's coefficients, or those whose electrons' and atoms' parts largely cancel, can be much further off."}, "notes": ["The coefficients are the independent ones of one domain, in Voigt's notation, with x along a and y in the plane of a and b. e is for a held strain, and d for a free crystal. Both change sign in the inverted crystal.", "The values leave out spin–orbit coupling.", "The remaining notes are on the crystal's structure and ground state.", "The gap in r²SCAN+rVV10 is typically 20 to 30% too narrow, by our tests."], "caution": "Some of these results are doubtful; see the notes after them.", "values": {"largest_longitudinal_e_C_per_m2": null, "largest_longitudinal_d_pC_per_N": null, "largest_shear_d_pC_per_N": null, "size_of_hydrostatic_d_pC_per_N": null, "largest_longitudinal_g_mV_m_per_N": null, "largest_thickness_coupling_k2_percent": null, "largest_shear_thickness_coupling_k2_percent": null, "largest_clamped_film_e31f_C_per_m2": null, "largest_harvesting_figure_GPa": null, "e_C_per_m2": null, "d_pC_per_N": null}, "structure": {"cell": {"a": 3.21, "c": 19.655}, "sites": [["W", "2g", 0, 0, 0.327], ["Mo", "1c", "1/3", "2/3", 0], ["Se", "2g", 0, 0, 0.086], ["S", "2h", "1/3", "2/3", 0.2481], ["S", "2h", "1/3", "2/3", 0.4058]], "relaxed_in": "r²SCAN+rVV10", "starting_structure": "a calculated one from the Alexandria database"}, "ground_state": {"method": "r²SCAN+rVV10", "program": "dft", "energy_above_hull_meV_per_atom": 20, "magnetic_order": "none"}, "notes_on_the_results": {"notes": ["No reliable coefficients were found. With the atoms free, the lowest eigenvalue of the elastic constants, which counts a shear's constant twice, is −294.8 GPa, and still −11.9 GPa with the vibrations and strains stiffened by their likely error, so in this method the structure is mechanically unstable. The lowest eigenvalue belongs to the strain ε₄, with x along a and y in the plane of a and b. What the strained cells gave in r²SCAN+rVV10 follows. Those numbers are for a cell that is held in this shape, and don't count as results. Elastic constants, with the atoms free and no field: C₁₁ = 225, C₁₂ = 51.8, C₁₃ = 8.1, C₃₃ = 42.7 and C₄₄ = −147 GPa. Piezoelectric stress coefficient, with x along a and y in the plane of a and b: e₂₂ = −0.05 C/m².", "The lowest vibration at Γ, at 5 cm⁻¹, is too near zero to tell whether the crystal would distort."]}, "run_times": {"this_property": ["r²SCAN+rVV10 finite-difference Γ-point phonons with their ground state (9 atoms, 200 k-points): 46 s on 16 vCPUs (AMD EPYC).", "r²SCAN DFPT permittivity and Born charges with their ground state (9 atoms, 200 k-points, further k-points of its own for the field's response): 25 s on 16 vCPUs (AMD EPYC).", "r²SCAN+rVV10 single point with Berry-phase polarisation, 5 runs (9 atoms, 200 k-points): 15 to 48 s each on 4 vCPUs (Intel Xeon), summing to 3.0 min.", "Together these used 31 vCPU-minutes."]}}